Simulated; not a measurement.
{"material": "amorphous Sb₅Se₉₅", "family": "selector and phase-change alloys", "design": {"base": "Se", "second": "Sb", "second_percent": 5, "third": null, "third_percent": 0, "fourth": null, "fourth_percent": 0}, "nominal_atomic_percent": {"Sb": 5.0, "Se": 95.0}, "method": "One cell of this glass, which learned potentials quenched from the melt and DFT then relaxed. One cell's values scatter about the glass's. The melts were cooled under a load, which was chosen to bring six trial glasses near their measured densities. So fast a quench leaves more disorder than a real glass has, and the composition may really crystallise or unmix. VASP then calculated the cells in r²SCAN+rVV10 at one k-point, without spin. A cell counts as relaxed if no force is over 0.15 eV/Å. A learned potential proposes how the ions follow a strain or a field, and directions in which it slides are pinned. That can leave one cell's modulus a fifth too high. The moduli are Voigt's averages, an upper bound. Neighbours are counted within 0.4 Å of the sum of their covalent radii but not across four-membered rings, and their means are over the atoms. The mean bond length averages each kind of bond's median. The formation energy is from the elements' crystals and molecules, whose runs had their own cutoff and k-meshes, with no correction. The electrons' responses are plain r²SCAN's. The spectrum is of independent electrons on a finer mesh, with the empty bands raised by HSE06's shift. Tauc's line is fitted where α is 100,000 to 400,000 per cm. The index is at 1550 nm, from that spectrum alone. The index leaves out the defects' absorption, below the Tauc gap or under 0.25 eV in r²SCAN. A nearly gapless cell's index can be a fifth from the others'.", "check_against_measurements": {"summary": "Against measurements on chalcogenide films and glasses, this method's mean error, and its root-mean-square error in a change, were: density 3% low and 4% (32 cases, and 1 with no value); Young's modulus 14% low and 20% (32 cases); index 7% high and 11% (18 cases); dielectric constant κ 4% high and 24% (8 cases, and 2 with no value); Tauc gap 22% low and 29% (27 cases). Over amorphous materials of all sorts, they were 1% high and 2% for 50 bond lengths, and 1% high and 13% for 53 coordination numbers. Between like materials the Tauc gap did no better than predicting no change. There were too few cases to judge dielectric constant κ. No formation energy or thermal conductivity was compared.", "properties": {"density": {"bar": "met", "least_change_taken_as_resolved": "10%"}, "Young's modulus": {"bar": "missed, with an error in a change of 20%, against a bar of 13% and 44% for predicting no change", "least_change_taken_as_resolved": "22%"}, "refractive index": {"bar": "missed, with an error in a change of 11%, against a bar of 3.5% and 22% for predicting no change", "least_change_taken_as_resolved": "13%"}, "mean bond length": {"bar": "missed, with an error in a change of 2.7% among films, against a bar of 2% and 22% for predicting no change", "least_change_taken_as_resolved": "4%"}, "mean coordination number": {"bar": "missed, with an error in a change of 13% (15% among films), against a bar of 10% and 69% for predicting no change", "least_change_taken_as_resolved": "17%"}}, "failed": {"Tauc gap, between like materials": "an error in a change of 29%, against a bar of 9% and 24% for predicting no change"}}, "atoms_in_the_cell": {"Sb": 4, "Se": 93}, "density_g_per_cm3": 4.207, "youngs_modulus_gpa": 10.536, "mean_coordination": 2.041, "mean_bond_length_angstrom": 2.382, "formation_energy_ev_per_atom": 0.061, "static_dielectric_constant": 8.042, "refractive_index": 2.619, "tauc_gap_ev": 1.529, "bulk_modulus_gpa": 9.872, "shear_modulus_gpa": 3.985, "electronic_dielectric_constant": 6.72, "hse06_gap_between_levels_at_gamma_ev": 1.834, "failures": [], "structure_from_the_learned_potential": {"cubic_cell_side_angstrom": 14.478, "positions_angstrom": {"Sb": [[10.047, 3.003, 12.291], [3.857, 5.446, 6.079], [7.873, 0.247, 5.74], [7.245, 4.448, 10.202]], "Se": [[3.864, 3.048, 5.088], [9.66, 5.821, 2.179], [3.286, 14.038, 4.901], [11.707, 9.808, 8.812], [6.218, 9.2, 7.029], [4.485, 3.501, 1.19], [13.475, 4.696, 2.045], [8.645, 12.069, 5.977], [11.064, 6.568, 7.548], [12.802, 6.109, 0.302], [6.48, 3.545, 12.558], [9.084, 1.332, 10.524], [1.237, 9.078, 8.685], [10.388, 0.921, 5.326], [3.419, 9.651, 3.835], [11.19, 8.301, 4.496], [4.277, 0.93, 10.984], [6.26, 11.132, 11.924], [0.107, 14.258, 3.58], [1.691, 12.535, 7.947], [5.951, 8.35, 1.246], [6.456, 5.574, 6.324], [2.158, 7.664, 3.162], [2.078, 3.531, 3.66], [11.469, 8.432, 10.703], [3.438, 6.109, 13.065], [8.685, 14.464, 14.016], [1.224, 2.543, 14.412], [1.427, 8.418, 6.438], [10.552, 11.778, 9.416], [5.944, 0.276, 2.176], [4.958, 12.626, 8.209], [6.145, 6.837, 10.52], [14.03, 9.037, 0.937], [14.151, 6.898, 6.149], [7.204, 5.777, 4.126], [2.397, 5.784, 9.681], [0.551, 4.78, 6.803], [12.641, 3.044, 12.024], [14.378, 8.208, 3.146], [0.794, 11.035, 1.094], [8.094, 0.463, 3.123], [8.493, 9.232, 7.402], [2.118, 0.44, 7.65], [14.441, 6.614, 11.413], [3.755, 5.728, 0.862], [9.839, 13.124, 12.481], [5.457, 8.591, 3.551], [8.078, 9.759, 11.539], [10.824, 11.514, 13.894], [13.204, 13.644, 11.28], [11.355, 14.149, 1.918], [10.502, 5.654, 14.473], [7.637, 9.911, 0.715], [12.522, 12.82, 0.393], [4.133, 4.656, 8.547], [1.722, 12.604, 3.762], [12.12, 13.502, 9.2], [11.006, 10.747, 3.365], [3.091, 8.041, 9.67], [13.081, 3.862, 9.874], [7.495, 3.457, 3.582], [0.133, 11.783, 11.179], [2.213, 12.353, 10.211], [13.586, 2.589, 1.04], [13.299, 8.645, 12.126], [2.967, 10.496, 0.469], [8.195, 2.824, 7.176], [6.902, 13.843, 9.025], [0.206, 3.253, 5.063], [1.563, 13.704, 13.573], [6.657, 11.767, 14.219], [5.427, 12.517, 2.528], [10.433, 1.292, 0.441], [5.655, 1.322, 9.057], [9.595, 5.183, 11.018], [13.421, 1.963, 8.593], [1.03, 5.689, 13.223], [2.26, 0.697, 0.871], [9.922, 1.736, 8.341], [10.927, 5.89, 5.338], [4.283, 3.102, 11.855], [6.835, 3.608, 1.343], [3.311, 12.284, 13.287], [13.661, 14.274, 5.755], [11.531, 13.344, 5.636], [5.098, 12.588, 4.894], [7.265, 7.74, 12.379], [8.8, 11.244, 3.791], [8.952, 7.065, 8.437], [1.159, 1.495, 9.436], [9.984, 8.153, 2.447], [5.231, 10.409, 8.833]]}}, "structure_relaxed_by_dft": {"cubic_cell_side_angstrom": 14.567, "positions_angstrom": {"Sb": [[10.297, 2.977, 12.431], [3.664, 5.555, 6.475], [8.131, 0.313, 5.462], [7.321, 4.388, 10.585]], "Se": [[3.53, 3.248, 5.297], [9.913, 5.727, 2.835], [3.501, 14.316, 4.685], [11.922, 9.691, 8.775], [6.027, 9.23, 7.102], [4.332, 3.747, 1.19], [13.299, 4.827, 1.919], [8.65, 12.282, 5.609], [10.654, 6.363, 7.711], [12.492, 6.358, 0.35], [6.64, 3.066, 12.764], [9.359, 1.372, 10.574], [1.104, 9.087, 8.794], [10.659, 1.068, 5.244], [3.641, 9.794, 3.957], [11.18, 8.856, 4.677], [4.365, 0.898, 10.754], [6.234, 11.013, 11.829], [0.265, 0.064, 3.849], [1.78, 12.707, 7.948], [6.199, 8.591, 1.466], [6.272, 5.781, 6.358], [2.708, 7.58, 3.608], [1.883, 3.916, 3.78], [11.476, 8.423, 10.703], [3.162, 5.99, 13.03], [9.005, 14.181, 14.021], [1.225, 2.784, 14.553], [1.215, 8.624, 6.488], [10.693, 11.67, 9.146], [6.257, 0.299, 1.971], [5.024, 12.743, 8.207], [5.964, 6.591, 11.119], [0.885, 8.574, 0.485], [13.979, 7.177, 6.165], [6.36, 5.928, 4.035], [2.254, 5.766, 9.9], [0.094, 5.003, 6.863], [12.85, 3.165, 12.078], [0.594, 7.988, 2.744], [1.167, 10.892, 0.754], [8.402, 0.67, 2.908], [8.333, 9.274, 7.344], [2.146, 0.525, 7.563], [14.335, 6.786, 11.539], [3.737, 5.991, 0.731], [9.917, 12.842, 12.323], [5.892, 9.218, 3.745], [8.038, 9.582, 11.589], [10.863, 11.098, 13.605], [13.292, 13.502, 11.183], [11.93, 13.67, 1.517], [10.108, 6.082, 0.559], [7.771, 10.096, 0.584], [12.778, 12.164, 14.495], [4.053, 4.632, 8.867], [1.834, 12.937, 3.629], [12.273, 13.401, 9.06], [11.145, 10.705, 3.186], [2.984, 8.029, 9.667], [13.154, 3.922, 9.878], [7.074, 3.673, 3.657], [0.271, 11.764, 11.106], [2.323, 12.544, 10.222], [13.569, 2.751, 0.893], [13.134, 8.787, 12.315], [3.482, 11.121, 0.544], [8.645, 3.192, 7.423], [7.046, 13.885, 9.0], [14.468, 3.585, 5.023], [1.525, 13.914, 13.839], [6.646, 11.827, 14.09], [5.912, 12.654, 2.596], [10.953, 0.783, 0.16], [5.796, 1.265, 8.861], [9.634, 5.24, 11.388], [13.493, 2.001, 8.611], [0.751, 5.645, 13.289], [2.089, 0.883, 1.017], [10.183, 1.614, 8.361], [9.865, 4.748, 6.192], [4.439, 2.892, 11.954], [6.704, 3.784, 1.357], [3.484, 12.808, 13.374], [13.832, 14.229, 5.959], [11.668, 13.486, 5.489], [5.361, 12.935, 4.93], [7.234, 7.696, 12.746], [8.948, 11.489, 3.395], [8.803, 7.34, 8.713], [1.195, 1.613, 9.348], [9.271, 7.643, 4.044], [5.138, 10.527, 8.871]]}}, "run_times": ["melt and quench on a learned NEP in LAMMPS, and an anneal on PET-MAD-S 1.6, 6 runs (97 to 101 atoms): 680 to 1,158 s each on 4 vCPUs (AMD EPYC, Intel Xeon).", "r²SCAN+rVV10 relaxation in VASP, 6 runs (97 to 101 atoms): 919 to 2,562 s each on 16 vCPUs (AMD EPYC).", "r²SCAN response to a field in VASP, 3 runs (97 to 101 atoms): 1,474 to 7,186 s each on 16 vCPUs (AMD EPYC, Intel Xeon).", "r²SCAN+rVV10 force constants in VASP, 3 runs (97 to 101 atoms): 640 to 764 s each on 16 vCPUs (AMD EPYC, Intel Xeon).", "r²SCAN+rVV10 elastic constants in VASP, 5 runs (97 to 101 atoms): 921 to 1,307 s each on 16 vCPUs (AMD EPYC).", "HSE06 levels in VASP, 4 runs (97 to 101 atoms): 164 to 285 s each on 16 vCPUs (AMD EPYC).", "r²SCAN optical spectrum in VASP, 4 runs (97 to 101 atoms): 688 to 1,066 s each on 16 vCPUs (AMD EPYC, Intel Xeon).", "r²SCAN response to a field in VASP, with no result: 97 s on 16 vCPUs (AMD EPYC).", "r²SCAN+rVV10 elastic constants in VASP, with no result: 337 s on 16 vCPUs (AMD EPYC)."]}